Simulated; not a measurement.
{"formula": "Fe5Ga3Sn2", "space_group": "Cmcm", "property": "electric field gradients and quadrupole couplings", "method": {"name": "r²SCAN", "program": "dft", "known_error": "In our tests on 74 crystals, none a known magnet or with a U, 83 quadrupole couplings lay typically 10% from the measured ones, but small ones can be far off, and in four salts with nearly degenerate d orbitals Fe's Mössbauer splittings were mostly 1.6 to 3 times too large."}, "notes": ["The gradients are for atoms at rest. Vzz is the tensor's principal value of largest size. A coupling is the size of eQVzz/h, for the isotope's tabulated quadrupole moment Q (Stone, IAEA, INDC(NDS)-0833, 2021). A site's number counts its element's sites in the structure's order.", "Spin–orbit coupling is left out, which can move the gradients at and beside Sn. In our tests it moved some heavy elements' by next to nothing, and Bi's in Bi₂Se₃ by over half.", "The gradients are those of the magnetic state, whose order, uneven filling of the orbitals or slight distortion can give a site a gradient or an asymmetry that the structure's symmetry forbids. Where it makes a site's atoms differ, the largest is given. An NQR line leaves out the hyperfine field of that order, which would split it.", "The remaining notes are on the crystal's structure and ground state.", "r²SCAN puts the magnetic metals Cr, Fe and Co too low in energy beside many of their compounds, so one that has been made can seem unstable, most of all where that element is among its competing phases. r²SCAN puts grey tin, the reference for Sn, about 0.1 eV per atom too far below white tin, the metal (against the real difference in Mehl et al., arXiv:2010.07168). So a metal's formation energy can be about 0.1 eV too high for each Sn atom, as our fit to measured intermetallics also finds, with a wide scatter. That changes its energy above the hull only where elemental Sn is a competing phase.", "r²SCAN can give a metal moments that are too large, or that the real one lacks, and can choose the wrong order."], "values": {"sites": {"Fe1": {"Vzz_1e21_V_per_m2": -4.32, "asymmetry": 0.3}, "Fe2": {"Vzz_1e21_V_per_m2": -3.1, "asymmetry": 0.5}, "Fe3": {"Vzz_1e21_V_per_m2": 1.91, "asymmetry": 0.75}, "Ga1": {"Vzz_1e21_V_per_m2": 15.3, "asymmetry": 0.23, "Vzz_axis": "at 80° to its shortest bond (to Fe)", "isotope": "69Ga", "quadrupole_coupling_size_MHz": 63.2, "highest_NQR_line_MHz": 31.9}, "Ga2": {"Vzz_1e21_V_per_m2": -10.1, "asymmetry": 0.54, "Vzz_axis": "towards a neighbouring Fe", "isotope": "69Ga", "quadrupole_coupling_size_MHz": 41.6, "highest_NQR_line_MHz": 21.8}, "Sn1": {"Vzz_1e21_V_per_m2": -18.5, "asymmetry": 0.17}, "Sn2": {"Vzz_1e21_V_per_m2": -11.5, "asymmetry": 0.8}}}, "structure": {"cell": {"a": 4.272, "b": 12.215, "c": 11.739}, "sites": [["Fe", "4c", 0, 0.3354, 0.25], ["Fe", "8f", 0, 0.1523, 0.1324], ["Fe", "8f", 0, 0.4754, 0.6112], ["Ga", "4a", 0, 0, 0], ["Ga", "8f", 0, 0.3224, 0.0245], ["Sn", "4c", 0, 0.7084, 0.25], ["Sn", "4c", 0, 0.9629, 0.25]], "relaxed_in": "r²SCAN", "starting_structure": "a guess, made by putting other elements into another crystal's structure, and relaxing or resizing it with learned potentials"}, "ground_state": {"method": "r²SCAN", "program": "dft", "energy_above_hull_meV_per_atom": 130, "magnetic_order": "ferromagnetic"}, "notes_on_the_results": {"notes": ["By Löwdin's projections, Ga1's p orbital along the axis of Vzz holds 0.59 electrons, and the two across it 0.92 each on average; Ga2's p orbital along the axis of Vzz holds 0.92 electrons, and the two across it 0.73 each on average. These counts move charge from anions to cations, so they compare only between sites with like neighbours, and to about 0.03 electron. In our tests such counts followed large changes of a gradient, but not always those of about 10%.", "At Fe1, Fe2, Fe3, Sn1 and Sn2, a coarser mesh of k-points may change the gradient by up to a quarter, or by 0.04 × 10²¹ V/m² where it is small."]}, "run_times": {"this_property": ["r²SCAN single point with electric field gradients, 2 runs (20 atoms, spin-polarised): 84 s (288 k-points) and 2.2 min (640 k-points) on 16 vCPUs (AMD EPYC).", "r²SCAN single point (20 atoms, 288 k-points, spin-polarised): 92 s on 16 vCPUs (AMD EPYC).", "Together these used 82 vCPU-minutes."]}}